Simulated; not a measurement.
{"formula": "VAgAl2", "space_group": "P4/mmm", "property": "Bader charges", "method": {"name": "r²SCAN, with Bader's analysis of the density", "program": "our DFT code", "known_error": "In our tests on over 100 crystals, our DFT code's and VASP's mean charges of an element differed by 0.01 e in the median, and by about 0.3 e at most, in perchlorates, where our DFT code's match a calculation with all the electrons."}, "notes": ["A Bader charge is not an oxidation state: in a salt it's usually smaller, and in an alloy it also counts how the atoms share the space.", "Our own script averages the atoms' charges, and gives any maximum of the density on a bond between two like atoms of a non-metal or metalloid to those atoms.", "Electrons between the atoms, as in an electride, count as an atom's unless the density has a maximum there."], "caution": "The crystal's structure or ground state is in some doubt; see the notes after the results.", "structure": {"cell": {"a": 2.761, "c": 7.983}, "sites": [["V", "1a", 0, 0, 0], ["Ag", "1b", 0, 0, 0.5], ["Al", "2h", 0.5, 0.5, 0.2351]], "relaxed_in": "r²SCAN", "starting_structure": "a calculated one from the Alexandria database"}, "values": {"mean_charges_e": {"V": 0.3, "Ag": -0.68, "Al": 0.19}, "mean_basin_volumes_Å3": {"V": 13.3, "Ag": 19.4, "Al": 14.1}}, "ground_state": {"method": "r²SCAN", "program": "our DFT code", "energy_above_hull_meV_per_atom": 93, "magnetic_order": "antiferromagnetic"}, "notes_on_the_results": {"notes": ["The remaining notes are on the crystal's structure and ground state.", "Only some starts reach its moments, and DFT often gives such a metal moments that the real one lacks, so this one's may not be real."]}, "run_times": {"this_property": ["Our DFT code, r²SCAN single point with Bader charges (8 atoms, 1,728 k-points, spin-polarised): 26 s on 16 vCPUs (AMD EPYC)."]}}